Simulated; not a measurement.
{"formula": "YAlSe3", "space_group": "Pm", "property": "electronic permittivity and Born charges", "method": {"name": "HSE06 perturbation theory, with the ions held, on the structure from r²SCAN+rVV10", "program": "dft", "known_error": "In our tests of HSE06 on 19 crystals without moments, the electronic permittivity was typically 2% from the measured one, and at worst 35% too low."}, "notes": ["The indices and the reflectance, at normal incidence, hold well below the gap and above the vibrations, and the polarisability is by Clausius and Mossotti's relation. A single permittivity is a mean over directions, and the single index and the reflectance follow from the mean electronic permittivity. The principal indices are listed lowest first, and the birefringence is their spread.", "Tensors have x along a and y in the plane of a and b, and a Born tensor is that of the atom at its site's listed position, with a row for each direction of the field. An element's sites are numbered in the structure's order.", "The structure's stability wasn't tested in HSE06.", "The remaining notes are on the crystal's structure and ground state.", "The gap in r²SCAN+rVV10 is typically 20 to 30% too narrow, by our tests."], "values": {"electronic_permittivity": 5.36, "refractive_index": 2.32, "principal_refractive_indices": [2.187, 2.328, 2.425], "birefringence": 0.238, "reflectance_below_the_gap": 0.157, "electronic_polarisability_Å3_per_formula_unit": 19.6, "electronic_permittivity_tensor": [[4.8, 0, 0.09], [0, 5.88, 0], [0.09, 0, 5.41]], "born_charges_e": [{"site": "Y1", "mean": 3.38, "tensor": [[3.09, 0, -0.39], [0, 4.63, 0], [-0.23, 0, 2.42]]}, {"site": "Y2", "mean": 3.44, "tensor": [[1.75, 0, 0.36], [0, 4.12, 0], [0.04, 0, 4.46]]}, {"site": "Al1", "mean": 2.28, "tensor": [[1.2, 0, 0.09], [0, 2.66, 0], [0.43, 0, 2.98]]}, {"site": "Al2", "mean": 2.35, "tensor": [[2.79, 0, 0.48], [0, 2.69, 0], [0.49, 0, 1.58]]}, {"site": "Se1", "mean": -1.62, "tensor": [[-0.8, 0, -0.17], [0, -2.35, 0], [-0.43, 0, -1.72]]}, {"site": "Se2", "mean": -1.86, "tensor": [[-1.6, 0, -0.5], [0, -2.34, 0], [-0.6, 0, -1.65]]}, {"site": "Se3", "mean": -2.43, "tensor": [[-1.16, 0, 0.38], [0, -3.41, 0], [0.6, 0, -2.73]]}, {"site": "Se4", "mean": -1.95, "tensor": [[-2.19, 0, -0.01], [0, -1.58, 0], [0.08, 0, -2.09]]}, {"site": "Se5", "mean": -1.75, "tensor": [[-2.08, 0, -0.08], [0, -2.12, 0], [-0.2, 0, -1.06]]}, {"site": "Se6", "mean": -1.83, "tensor": [[-1.0, 0, -0.16], [0, -2.3, 0], [-0.19, 0, -2.19]]}]}, "structure": {"cell": {"a": 7.256, "b": 3.887, "c": 10.224, "beta": 105.87}, "sites": [["Y", "1a", 0, 0, 0], ["Y", "1a", 0.0009, 0, 0.3758], ["Al", "1b", 0.2121, 0.5, 0.6527], ["Al", "1b", 0.5685, 0.5, 0.0159], ["Se", "1a", 0.3619, 0, 0.5849], ["Se", "1a", 0.6326, 0, 0.1611], ["Se", "1b", 0.127, 0.5, 0.2147], ["Se", "1b", 0.2325, 0.5, 0.8936], ["Se", "1b", 0.7407, 0.5, 0.8547], ["Se", "1b", 0.8812, 0.5, 0.5307]], "relaxed_in": "r²SCAN+rVV10", "starting_structure": "a calculated one from the Alexandria database"}, "ground_state": {"method": "r²SCAN+rVV10", "program": "dft", "energy_above_hull_meV_per_atom": 25, "magnetic_order": "none"}, "run_times": {"this_property": ["HSE06 single point (10 atoms, 18 k-points): 16 s on 16 vCPUs (AMD EPYC).", "HSE06 DFPT permittivity and Born charges with their ground state (10 atoms, 18 k-points, further k-points of its own for the field's response): 5.0 min on 16 vCPUs (AMD EPYC).", "Together these used 84 vCPU-minutes."]}}